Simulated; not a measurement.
{"step": "CH2CHOH* → CH2COH* + H*", "face": "Ir(111)", "about": "Part of a network of reactions for the thermal atomic layer deposition of Ir on itself. The slab was cut from the crystal at rev-vdW-DF2's lattice (a = 3.859 Å), and is 11.1 Å thick, with its lowest 67% of atoms held. In rev-vdW-DF2's tests of this slab with Cl, CO and an adatom, a finer k-mesh than the energies' moved an energy of adsorption by up to 0.02 eV (1.0%), a wider cell (where the site was the same) by 0.05 eV (2.3%), and more held layers by 0.06 eV (2.9%), where the percentages are of those energies' mean size.", "method": "Plane-wave PAW DFT in our DFT code. rev-vdW-DF2 made the structures and vibrations, from starts that learned potentials proposed, and r²SCAN+rVV10, optB88-vdW and RPBE are single points on those structures. optB88-vdW is close kin to rev-vdW-DF2, so their agreement shows little, and RPBE has no dispersion, so it binds large fragments too weakly. A star marks what is adsorbed. Each fragment is alone in its cell on a clean face, where a film that grows is crowded and rough. Energies are electronic, with no zero-point energy unless they say so. The slab is Ir96, with its lowest 64 atoms held, in a cell of 1.03 nm² by 27.5 Å, with a dipole correction. Its k-mesh is 2×2 shifted for structures and 3×3 shifted for energies, which are extrapolated from a Gaussian smearing of 0.2 eV. Each energy had a search for lower electronic states. rev-vdW-DF2's also tested for a magnet, and the other methods have spin only where it found one. Wavenumbers are with the slab held still, so by the reduced mass the stretch of a bond to one of its atoms is too low, by up to about half where that atom is much the lighter. Reactants and products are each at their lowest found, and apart, from runs that aren't among those timed here. Free molecules and solids were relaxed in rev-vdW-DF2 too, in cells and meshes of their own, and each method has one cutoff for them and the slab. Atoms count as bonded within 1.22 times the sum of their covalent radii plus 0.1 Å, and hollows of different stacking aren't told apart.", "search": "The learned potential PET-MAD began 18 scans and 40 guesses with the bonds half made, and refined the lowest, which it also tried at 24 other places. Another learned potential climbed from 32 copies of the lowest tops. DFT tried 2 of the lowest paths, and a lower one may exist. Moves between sites and conformers are taken to be faster than the step. One calculator jumped between all these structures, which is the likely cause of any warning on its trajectory's energy.", "known_errors": ["Against 15 barriers of small molecules on Ru, Rh, Ir and NiAl, derived from measurements (three are those of functionals that match molecular beams, one of them RPBE), the mean absolute error was 0.41 eV (46% of the mean size) in rev-vdW-DF2, 0.50 (55%) in r²SCAN+rVV10, 0.35 (39%) in optB88-vdW and 0.16 (18%) in RPBE. On average rev-vdW-DF2 put the 7 from the gas 0.56 eV (77%) too low, the 5 splittings on the surface 0.29 eV (31%) too low and the 3 recombinations 0.28 eV (22%) too high. In rev-vdW-DF2, 29 differences between them of over 0.2 eV (0.87 on average) were 58% off, and 86% had the right sign. So rev-vdW-DF2 missed our pass mark (0.2 eV and 25%, with differences under 50% off and 85% right in sign). RPBE met it. Trends between faces are barely tested. No measured case had a halogen, a precursor or a large ligand, or was on Mo or a silicide.", "A random 162 steps were searched again on PET-MAD alone, about three times as hard and from another seed. In rev-vdW-DF2 its top was over 0.1 eV lower (about 14% of a typical barrier) in 24, and that much higher in 11. Only 10 of the lower ones were converged saddles that lead to the products, and those were at most 0.5 eV lower.", "As a test of the program alone, VASP made r²SCAN+rVV10 single points on the same structures for 1099 steps of smaller fragments without spin. Its barriers differed from our DFT code's by a mean 0.004 eV (0.6% of their mean size), and by at most 0.03."], "outcome": "The top is a saddle that was converged on DFT's forces, with a negative curvature along its mode. DFT relaxations from its two sides gave the structures before and after it. Those could stop at 0.05 eV/Å, so either may be a shelf and no true minimum.", "top_above_the_reactants_eV": {"rev-vdW-DF2": 0.39, "r²SCAN+rVV10": 0.45, "optB88-vdW": 0.41, "RPBE": 0.26, "range": "0.19 eV, 50% of their mean size (0.06 eV without RPBE)"}, "top_above_the_free_molecule_eV": {"rev-vdW-DF2": -1.13, "r²SCAN+rVV10": -1.38, "optB88-vdW": -1.05, "RPBE": -0.18, "range": "1.20 eV, 128% of their mean size (0.33 eV without RPBE)", "signs": "agree"}, "reaction_energy_eV": {"rev-vdW-DF2": -0.34, "r²SCAN+rVV10": -0.39, "optB88-vdW": -0.32, "RPBE": -0.49, "range": "0.17 eV, 44% of their mean size (0.07 eV without RPBE)", "signs": "agree"}, "rates": {"about": "By transition-state theory, at kT/h over the highest in free energy of the top and the two sides, with no tunnelling, diffusion or count of equivalent paths. Where two fragments meet, a constant is per site, and is to be multiplied by both coverages. The adsorbate's atoms vibrate harmonically on a rigid slab, with imaginary modes and those under 50 cm⁻¹ raised to that, which understates the entropy of what is loosely bound.", "°C": [200, 300, 400], "forward": {"rev-vdW-DF2_zero_point_change_to_the_top_eV": -0.08, "rev-vdW-DF2_prefactor_over_the_top_at_300_°C_per_s": "8.0e+12", "log10_rate_constant_per_s": {"rev-vdW-DF2": [9.5, 10.1, 10.6], "r²SCAN+rVV10": [8.9, 9.6, 10.1], "optB88-vdW": [9.3, 10.0, 10.5], "RPBE": [10.9, 11.3, 11.6], "range": [2.0, 1.7, 1.5], "range_without_RPBE": [0.6, 0.5, 0.5]}}, "backward": {"rev-vdW-DF2_zero_point_change_to_the_top_eV": 0.04, "rev-vdW-DF2_prefactor_over_the_top_at_300_°C_per_s": "1.2e+12", "log10_rate_constant_per_s": {"rev-vdW-DF2": [3.8, 5.2, 6.2], "r²SCAN+rVV10": [2.7, 4.3, 5.4], "optB88-vdW": [3.9, 5.3, 6.3], "RPBE": [3.6, 5.1, 6.1], "range": [1.2, 1.0, 0.9], "range_without_RPBE": [1.2, 1.0, 0.9]}}, "from_the_gas": {"about": "Of an ideal gas that is trapped at every collision, and then either leaves or takes this step, on 15 sites a nm².", "collisions_per_site_and_s_at_10_Pa": [12000.0, 11000.0, 10000.0], "log10_chance_per_collision": {"rev-vdW-DF2": [0.0, 0.0, 0.0], "r²SCAN+rVV10": [0.0, 0.0, 0.0], "optB88-vdW": [0.0, 0.0, 0.0], "RPBE": [-3.3, -3.6, -3.8], "range": [3.3, 3.6, 3.8], "range_without_RPBE": [0.0, 0.0, 0.0]}}}, "in_rev-vdW-DF2": {"apart": {"CH2CHOH*": "C to 1 Ir (×2); O to 1 Ir", "CH2COH*": "C to 1 Ir (×2)", "H*": "H to 1 Ir"}, "along_the_path": {"before": {"eV_against_the_top_on_the_structures_mesh": -0.22, "parting_C4–H5_Å": 1.1, "bonded": "C to 1 Ir (×2)"}, "top": {"eV_against_the_top_on_the_structures_mesh": 0.0, "parting_C4–H5_Å": 1.19, "bonded": "C to 1 Ir (×2)"}, "after": {"eV_against_the_top_on_the_structures_mesh": -0.67, "parting_C4–H5_Å": 2.71, "bonded": "C to 1 Ir (×2); H to 1 Ir"}}, "at_the_top": {"bonds_to_the_slab_Å": {"C1–Ir(s)": [2.12], "C4–Ir(s)": [2.12]}, "own_bonds_Å": {"C1–H2": 1.1, "C1–H3": 1.1, "C1–C4": 1.49, "C4–H5": 1.19, "C4–O6": 1.38, "O6–H7": 0.98}, "bader_charge_e": -0.08, "bader_charges_e": {"C1": -0.1, "H2": 0.04, "H3": 0.04, "C4": 0.43, "H5": -0.02, "O6": -1.03, "H7": 0.56}, "work_function_eV": {"clean": 5.75, "with_it": 5.47}, "d_band_centre_of_the_bonded_atoms_when_clean_eV": -2.13, "largest_move_of_a_slab_atom_Å": 0.11, "wavenumbers_cm-1": "85i 152 181 237 315 392 438 578 693 918 956 1028 1057 1112 1237 1273 1385 1971 2946 3011 3565", "structure_Å": "C1 0.00 0.00 2.12; H2 0.89 0.47 2.57; H3 -0.91 0.30 2.67; C4 0.17 -1.48 1.99; H5 -0.92 -1.93 1.88; O6 0.81 -2.09 3.06; H7 1.05 -3.00 2.81; Ir(s) -0.27 0.54 0.09; Ir(s) 1.07 -1.86 0.11"}}, "notes": ["No barrier was sought between the gas and its adsorbed state."], "run_times": ["a search for a fragment's poses with the learned potential PET-MAD (103 atoms): 583 s on 16 vCPUs (AMD EPYC).", "a search for a step's saddles with the learned potential PET-MAD (103 atoms): 2,021 s on 16 vCPUs (AMD EPYC).", "rev-vdW-DF2 search for a saddle and its ends in our DFT code, with the learned potential PET-MAD choosing the steps, 2 runs (103 atoms): 781 to 891 s each on 16 vCPUs (AMD EPYC).", "rev-vdW-DF2 relaxation of a slab in our DFT code (96 atoms): 58 s on 16 vCPUs (AMD EPYC).", "rev-vdW-DF2 single point on a slab in our DFT code, with a search for lower electronic states, 3 runs (96 to 103 atoms): 30 to 695 s each on 16 vCPUs (AMD EPYC).", "r²SCAN+rVV10 single point on a slab in our DFT code, with a search for lower electronic states, 2 runs (96 to 103 atoms): 206 to 363 s each on 16 vCPUs (AMD EPYC).", "optB88-vdW single point on a slab in our DFT code, with a search for lower electronic states, 2 runs (96 to 103 atoms): 52 to 103 s each on 16 vCPUs (AMD EPYC).", "RPBE single point on a slab in our DFT code, with a search for lower electronic states, 2 runs (96 to 103 atoms): 39 to 87 s each on 16 vCPUs (AMD EPYC).", "searches for saddles and their ends with a learned potential, and not DFT (103 atoms): 19 s on one shared H100.", "rev-vdW-DF2 force constants of an adsorbate by finite differences in our DFT code, 2 runs (103 atoms): 520 to 813 s each on 16 vCPUs (AMD EPYC)."]}